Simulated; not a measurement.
{"formula": "Sr2Rh4BiSb3", "space_group": "P-4m2", "property": "relaxed structure and formation energy", "method": {"name": "r²SCAN", "program": "our DFT code", "known_error": "On compounds other than oxides and halides in our tests, it missed measured formation enthalpies by 0.06 eV per atom and volumes by 1.6% on average. Its competing phases and elements may have used any of our builds. Put on one zero, their energies agreed within 0.13 meV per atom in nine of ten, but about one magnetic run in fifty ended in another state."}, "notes": ["A learned potential took the relaxation's first steps, and DFT finished it. No distortion of lower symmetry was looked for, except any that an order of spins or orbitals brings, so the crystal may be unstable against one.", "The values with spin–orbit coupling rest on a further run, with no atom moved and the spins started along c. All the others leave it out. In our tests on six compounds, our DFT code and VASP differed by 0.01 eV per atom on average in the coupling's effect on the formation energy.", "The hull is built from a list of measured and predicted phases of these elements, in the same method. Most of those were relaxed by a learned potential and then loosely by DFT, which in a few left the potential's cell as it was.", "In our tests the cohesive energies of 22 transition metals missed by 0.4 eV per atom on average, and a compound carries its elements' errors in proportion.", "Without spin–orbit coupling, which lowers free atoms of Tl, Pb, Bi and Po, the cohesive energy is too high.", "The states at the Fermi level are averaged over about 0.1 eV.", "A label such as Rh1 counts that element's sites, in the structure's order.", "Our list of phases has no other structure of this formula, so none was compared.", "The calculation leaves out spin–orbit coupling, which is strong on Rh, and can change or remove the moments, and with them the order and any gap."], "caution": "Some of these results are doubtful; see the notes after them.", "structure": {"cell": {"a": 4.611, "c": 10.637}, "sites": [["Sr", "2g", 0, 0.5, 0.2451], ["Rh", "1a", 0, 0, 0], ["Rh", "1b", 0.5, 0.5, 0], ["Rh", "2g", 0, 0.5, 0.6306], ["Bi", "1c", 0.5, 0.5, 0.5], ["Sb", "1d", 0, 0, 0.5], ["Sb", "2g", 0, 0.5, 0.8755]], "relaxed_in": "r²SCAN", "before_relaxation": {"source": "a calculated one from the Alexandria database", "space_group": "P-4m2", "cell": {"a": 4.615, "c": 10.835}, "sites": [["Sr", "2g", 0, 0.5, 0.2448], ["Rh", "1a", 0, 0, 0], ["Rh", "1b", 0.5, 0.5, 0], ["Rh", "2g", 0, 0.5, 0.6334], ["Bi", "1c", 0.5, 0.5, 0.5], ["Sb", "1d", 0, 0, 0.5], ["Sb", "2g", 0, 0.5, 0.8753]]}}, "values": {"formation_energy_eV_per_atom": -0.703, "energy_above_hull_meV_per_atom": 28, "cohesive_energy_eV_per_atom": 4.23, "band_gap_eV": 0.0, "states_at_fermi_level_per_eV_per_atom": 0.58, "unenhanced_sommerfeld_coefficient_mJ_per_K2_per_mol_of_atoms": 1.36, "density_g_per_cm3": 8.53, "volume_Å3_per_atom": 22.61, "magnetic_order": "antiferromagnetic", "kind_of_order_is_decided_in_this_method": false, "net_moment_μB_per_formula_unit": 0.0, "formation_energy_with_spin_orbit_eV_per_atom": -0.686, "band_gap_with_spin_orbit_eV": 0.0, "states_at_fermi_level_with_spin_orbit_per_eV_per_atom": 0.58, "dimensions_of_bonding": 3, "is_polar": false, "nearest_neighbours_Å": {"Rh–Sb": 2.61, "Rh–Bi": 2.69, "Sr–Rh": 3.48}, "neighbours": {"Sr": "8 Rh (4 at 3.48 and 4 at 3.52 Å), 6 Sb (4 at 3.50 and 2 at 3.56 Å) and 2 Bi at 3.56 Å [1 more Sb at 3.93 Å]", "Rh1 and Rh2": "4 Sb at 2.66 Å, 4 Rh at 3.26 Å and 4 Sr at 3.48 Å", "Rh3": "3 Sb (1 at 2.61 and 2 at 2.69 Å), 2 Bi at 2.69 Å and 4 Sr at 3.52 Å", "Bi": "4 Rh at 2.69 Å, 4 Sb at 3.26 Å and 4 Sr at 3.56 Å [distorted cuboctahedron]", "Sb1": "4 Rh at 2.69 Å, 4 Bi at 3.26 Å and 4 Sr at 3.56 Å [distorted cuboctahedron]", "Sb2": "5 Rh (1 at 2.61 and 4 at 2.66 Å) and 4 Sr at 3.50 Å [1 more Sr at 3.93 Å]"}, "lowest_mixture_of_other_formulas": [{"formula": "SrRh6Sb4", "space_group": "P-6m2", "share_of_atoms": 0.55, "formation_energy_eV_per_atom": -0.602, "structure_is_by_analogy": true}, {"formula": "SrRh2Sb2", "space_group": "P4/nmm", "share_of_atoms": 0.25, "formation_energy_eV_per_atom": -0.785, "structure_is_from": "OQMD"}, {"formula": "SrBi", "space_group": "P-62m", "share_of_atoms": 0.2, "formation_energy_eV_per_atom": -1.019, "structure_is_by_analogy": true}], "energy_above_that_mixture_meV_per_atom": 28}, "notes_on_the_results": {"notes": ["The formation energy is relative to fcc Sr (ferromagnetic in r²SCAN, unlike the real metal; the moments lower that metal by about 8 meV per Sr atom), fcc Rh, rhombohedral Bi and rhombohedral Sb.", "The magnetic order is undecided, since the lowest states are too close to rank with confidence. DFT often gives a metal weak moments that the real one lacks, so this one's may not be real."]}, "run_times": {"relaxation_and_ground_state": ["The learned potential PET-MAD, first guess at the structure, which DFT may not use (10 atoms): 14 s on 4 vCPUs (AMD EPYC).", "Our DFT code, r²SCAN single point, 6 runs: from 12 s (10 atoms, 144 k-points, light settings) to 86 s (20 atoms, 72 k-points, spin-polarised, light settings) on 4 vCPUs (AMD EPYC), summing to 3.8 min.", "Our DFT code, r²SCAN single point, 9 runs (spin-polarised): from 16 s (10 atoms, 384 k-points) to 50 s (40 atoms, 36 k-points, light settings) on 16 vCPUs (AMD EPYC), summing to 4.9 min.", "Our DFT code, r²SCAN relaxation, 4 runs (spin-polarised, 5 steps): from 30 s (10 atoms, 192 k-points) to 71 s (20 atoms, 256 k-points) on 16 vCPUs (AMD EPYC), summing to 2.9 min.", "Our DFT code, r²SCAN single point with band energies (20 atoms, 256 k-points, bands at 75 k-points, spin-polarised): 75 s on 16 vCPUs (AMD EPYC).", "Our DFT code, r²SCAN single point with density of states, 2 runs (20 atoms, 50 k-points, 400-point k-mesh for the density of states, spin-polarised): 44 to 45 s each on 16 vCPUs (AMD EPYC).", "Our DFT code, r²SCAN+SOC single point with density of states (20 atoms, 50 k-points, 400-point k-mesh for the density of states): 2.0 min on 16 vCPUs (AMD EPYC).", "Together these used 3.6 vCPU-hours."]}}